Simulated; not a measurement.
{"formula": "Y2Ag5Al5", "space_group": "Pmmm", "property": "plasma frequency and Fermi velocity", "method": {"name": "r²SCAN", "program": "The DFT code and BoltzTraP2 26.3.1", "known_error": "In our tests on 28 metals, its plasma frequencies missed the measured ones by 13% in the median and were mostly too high, most of all in the magnets Fe and FeSn, at 1.7 and 2.6 times the measured."}, "notes": ["BoltzTraP2 interpolated the bands from 2796 irreducible k-points. The sums over the Fermi surface are at 300 K, without spin–orbit coupling. The plasma frequency is Drude's, unscreened. All electrons are taken to have one mean free path λ, which isn't calculated. Correlations that make electrons heavier are left out."], "values": {"plasma_frequency_eV": 4.68, "rms_fermi_velocity_1e5_m_per_s": 7.39, "resistivity_times_mean_free_path_1e-16_ohm_m2": 17.2, "lowest_plasma_frequency_eV": 4.35, "highest_plasma_frequency_eV": 5.06, "resistivity_times_mean_free_path_along_best_axis_1e-16_ohm_m2": 15.7, "resistivity_times_mean_free_path_along_worst_axis_1e-16_ohm_m2": 19.0}, "structure": {"cell": {"a": 4.4, "b": 5.41, "c": 9.483}, "sites": [["Y", "1a", 0, 0, 0], ["Y", "1g", 0, 0.5, 0.5], ["Ag", "1d", 0.5, 0, 0.5], ["Ag", "2q", 0, 0, 0.3211], ["Ag", "2r", 0, 0.5, 0.1659], ["Al", "1f", 0.5, 0.5, 0], ["Al", "4v", 0.5, 0.2518, 0.2552]], "relaxed_in": "r²SCAN", "starting_structure": "a calculated one from the Open Quantum Materials Database"}, "ground_state": {"method": "r²SCAN", "program": "dft", "energy_above_hull_meV_per_atom": 0, "magnetic_order": "none"}, "notes_on_the_results": {"notes": ["The plasma frequency is 5.06 eV along a, 4.60 along b and 4.35 along c, with a root mean square of 4.68. On their own k-mesh, these sums have 0.29 states per eV and atom at the Fermi level.", "The resistivity times λ is 15.7 × 10⁻¹⁶ Ω m² along a, 17.1 along b and 19.0 along c, with a harmonic mean of 17.2."]}, "run_times": {"this_property": ["r²SCAN single point with band energies, 11 runs (12 atoms, 210 k-points): from 9 s (bands at 72 k-points) to 31 s (bands at 932 k-points) on 16 vCPUs (AMD EPYC), summing to 3.7 min.", "BoltzTraP2, band interpolation and Boltzmann transport, 5 runs (12 atoms, 6 bands): from 6 s (72 irreducible k-points) to 48 s (2,796 irreducible k-points) on 4 vCPUs (Intel Xeon), summing to 80 s.", "Together these used 64 vCPU-minutes."]}}